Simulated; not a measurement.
{"formula": "CdV2O6", "space_group": "C2/m", "property": "phonon spectrum", "method": {"name": "harmonic phonons by finite displacements in r²SCAN", "program": "The DFT code for the forces and phonopy 4.13 for the interpolation, with our own scripts for the force constants and sums", "known_error": "In our tests of r²SCAN on insulators without moments, the highest optical frequency at Γ, without any longitudinal shift, was typically 1.3% from the measured one (91 crystals) and the entropy at 298 K 1.2% (62), with nine in ten within about 6 and 4%, but one soft polar mode was 30% too low."}, "notes": ["The force constants are from frozen waves at 6 distinct wavevectors, on a superlattice that is at least 7 Å across.", "The LO–TO splitting is from Born charges and ε∞ found by perturbation theory with r²SCAN.", "The optical frequencies at Γ are without the shift of the longitudinal modes.", "The sums over the modes are given whether or not the crystal survives to each temperature, and leave out anharmonicity and thermal expansion.", "An instability between the calculated wavevectors could be missed, as could a weak one to a uniform strain.", "The Debye temperature is that of a Debye spectrum with the same mean frequency, and can lie far from the usual one, which rests on the sound waves.", "The dispersion's lines are in the reciprocal axes of the conventional cell, and run from Γ up to the wave that doubles the primitive cell. A point with * is interpolated, which is least sure for the lowest branches, and can make a real mode imaginary. At ζ = 0 the longitudinal modes have their shift for that direction. On a superlattice under 10 Å across, a low mode with * can be off by half or more, as one was in our test of HfVGe. Here the interpolation may well make the lowest modes too soft.", "Wavevectors q are in the reciprocal axes of the conventional cell.", "The remaining notes are on the crystal's structure and ground state.", "In our tests on thirteen oxides of pentavalent V, the gap in r²SCAN was from 13% narrower than the measured one to 30% wider, and more often wider."], "caution": "Some of these results are doubtful; see the notes after them.", "values": {"has_imaginary_modes": false, "highest_frequency_cm-1": 969, "optical_frequencies_at_gamma_cm-1": [115, 123, 148, 151, 168, 209, 252, 259, 273, 293, 323, 328, 348, 351, 396, 450, 476, 503, 514, 687, 770, 807, 870, 918], "highest_longitudinal_frequency_at_gamma_cm-1": 969, "frequencies_at_zone_boundary_cm-1": {"q = (0, 0, 1/2)": [50, 74, 81, 87, 111, 122, 173, 192, 204, 249, 254, 273, 299, 318, 327, 343, 354, 400, 459, 475, 505, 548, 688, 768, 842, 915, 940], "q = (1/2, 1/2, 0)": [67, 87, 124, 143, 161, 183, 190, 194, 221, 260, 260, 281, 318, 372, 389, 397, 417, 423, 443, 485, 488, 720, 730, 810, 844, 872, 902], "q = (1, 0, 1/2)": [68, 73, 112, 121, 144, 157, 161, 176, 185, 241, 243, 264, 266, 321, 323, 355, 358, 411, 468, 471, 493, 525, 688, 838, 868, 882, 958], "q = (1, 0, 0)": [69, 83, 86, 99, 121, 167, 171, 176, 200, 244, 249, 263, 279, 320, 325, 351, 361, 433, 468, 479, 495, 496, 688, 790, 834, 944, 955], "q = (1/2, 1/2, 1/2)": [84, 111, 121, 131, 178, 184, 193, 201, 203, 220, 262, 285, 330, 371, 380, 391, 419, 427, 459, 479, 488, 720, 751, 769, 854, 881, 899]}, "dispersion_cm-1": {"(ζ, 0, 0)": {"ζ = 0": [0, 0, 0, 115, 148, 151, 168, 175, 209, 252, 269, 273, 293, 323, 348, 349, 351, 400, 450, 476, 503, 514, 687, 807, 863, 918, 962], "ζ = 1/2*": [44, 54, 68, 109, 127, 157, 171, 181, 206, 250, 256, 267, 287, 311, 317, 358, 380, 412, 457, 473, 497, 505, 688, 799, 850, 928, 962], "ζ = 1": [69, 83, 86, 99, 121, 167, 171, 176, 200, 244, 249, 263, 279, 320, 325, 351, 361, 433, 468, 479, 495, 496, 688, 790, 834, 944, 955]}, "(0, ζ, 0)": {"ζ = 0": [0, 0, 0, 115, 123, 148, 151, 168, 209, 252, 259, 293, 302, 323, 328, 348, 388, 396, 450, 503, 514, 687, 770, 807, 818, 870, 918], "ζ = 1/2*": [72, 86, 107, 160, 167, 190, 192, 200, 201, 252, 257, 285, 321, 368, 388, 397, 415, 424, 454, 472, 499, 717, 753, 772, 857, 881, 897], "ζ = 1": [69, 83, 86, 99, 121, 167, 171, 176, 200, 244, 249, 263, 279, 320, 325, 351, 361, 433, 468, 479, 495, 496, 688, 790, 834, 944, 955]}, "(0, 0, ζ)": {"ζ = 0": [0, 0, 0, 115, 124, 151, 164, 168, 209, 252, 273, 278, 293, 323, 330, 348, 351, 399, 450, 476, 503, 548, 687, 805, 807, 918, 938], "ζ = 1/4*": [30, 41, 61, 104, 122, 129, 171, 181, 206, 253, 265, 273, 298, 321, 324, 348, 353, 399, 455, 476, 504, 548, 687, 779, 831, 916, 939], "ζ = 1/2": [50, 74, 81, 87, 111, 122, 173, 192, 204, 249, 254, 273, 299, 318, 327, 343, 354, 400, 459, 475, 505, 548, 688, 768, 842, 915, 940]}}, "density_of_states": {"bin_width_cm-1": 50, "percent_of_modes": [1, 8, 8, 11, 9, 9, 6, 11, 5, 9, 1, 0, 1, 2, 4, 3, 3, 5, 4, 1]}, "mean_frequency_cm-1": 389, "mean_frequency_by_element_cm-1": {"Cd": 123, "V": 367, "O": 440}, "debye_temperature_of_the_mean_frequency_K": 746, "widest_gap_cm-1": 0, "zero_point_energy_meV_per_atom": 72.3, "vibrational_free_energy_meV_per_atom": {"50 K": 72, "100 K": 70, "200 K": 61, "298 K": 45, "600 K": -40, "1000 K": -207}, "vibrational_entropy_J_per_K_mol_atoms": {"50 K": 1.4, "100 K": 5.0, "200 K": 12.7, "298 K": 19.3, "600 K": 33.9, "1000 K": 45.9}, "isochoric_heat_capacity_J_per_K_mol_atoms": {"50 K": 2.9, "100 K": 7.8, "200 K": 14.6, "298 K": 18.4, "600 K": 22.7, "1000 K": 24.1}, "isochoric_specific_heat_at_298_K_J_per_g_K": 0.533, "mean_on_site_force_constant_N_per_m": {"Cd": 135, "V": 585, "O": 241}, "rms_displacement_along_one_axis_at_298_K_Å": null, "rms_displacement_along_one_axis_at_0_K_Å": null, "rms_displacement_by_axis_at_298_K_Å": null}, "structure": {"cell": {"a": 9.403, "b": 3.538, "c": 6.979, "beta": 112.48}, "sites": [["Cd", "2a", 0, 0, 0], ["V", "4i", 0.1863, 0, 0.6398], ["O", "4i", 0.0298, 0, 0.6976], ["O", "4i", 0.3051, 0, 0.4361], ["O", "4i", 0.3338, 0, 0.8706]], "relaxed_in": "r²SCAN", "starting_structure": "a measured one from the Crystallography Open Database"}, "ground_state": {"method": "r²SCAN", "program": "dft", "energy_above_hull_meV_per_atom": 0, "magnetic_order": "none"}, "notes_on_the_results": {"notes": ["No mode is imaginary at the wavevectors that were calculated. Between them the interpolation dips to 7i cm⁻¹ in a few modes, which is probably its own error.", "The zone's boundary is listed only where a wave doubles the cell. The softest mode there has 53% of its kinetic energy on Cd, 27% on V and 20% on O. Cd moves furthest.", "The spectrum has no gap wider than 6 cm⁻¹.", "The displacements are unsettled and may be far off, and the sums at 50 to 200 K are less sure than the rest, since they rest on the longest waves, which the interpolation makes too soft."]}, "run_times": {"this_property": ["r²SCAN single point, 81 runs: from 12 s (9 atoms, 160 k-points) to 40 s (18 atoms, 80 k-points) on 4 vCPUs (AMD EPYC), summing to 40 min.", "r²SCAN DFPT permittivity and Born charges with their ground state (9 atoms, 144 k-points, further k-points of its own for the field's response): 10 s on 16 vCPUs (AMD EPYC).", "phonopy, phonon spectrum and thermal properties from given force constants (9 atoms): 6 s on 4 vCPUs (AMD EPYC).", "phonopy, phonon density of states from given force constants (9 atoms): 3 s on 4 vCPUs (AMD EPYC).", "phonopy, phonon dispersion from given force constants (9 atoms): 2 s on 4 vCPUs (AMD EPYC).", "Together these used 2.7 vCPU-hours."]}}